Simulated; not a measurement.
{"property": "XPS core-level shifts at a defect", "host": "wurtzite AlN", "formula": "AlN", "space_group": "P6_3mc", "defect": "O on a site of N next to Zr on a site of Al", "symbol": "O_N–Zr_Al(-2)", "charge": -2, "series": ["Core-level shifts of O in wurtzite AlN", "Core-level shifts of Zr in wurtzite AlN", "Core-level shifts of the host's atoms around a guest on a site of N next to Zr on a site of Al in wurtzite AlN"], "method": "Every value is calculated by DFT, and not measured, in the plane-wave PAW program VASP 6.6.1. The cell has 160 sites, on a lattice from r²SCAN in our DFT code, with one mean-value k-point, a cutoff of 410 eV and the PAW files Al_GW, N, O and Zr_sv. The start is the lowest state of this charge in an earlier search of many sites, shapes and spins, in r²SCAN and HSE06. Its relaxation is in the meta-GGA r²SCAN, as a closed shell. That state's bonds, charges and core levels are used to choose at most three atoms, within 5.5 Å of the defect. On that structure, r²SCAN, the screened hybrid HSE06 and the GGA PBEsol give each one's binding energy as the difference of two total energies (ΔSCF), without and with a whole core hole. Its electron leaves the cell, the valence electrons relax, and the atoms and the other core electrons are held. The hole has no spin, and there is no spin–orbit coupling. Such an energy holds a constant of the PAW file, so only its shift is given, from a reference in the same supercell. Our own code aligns each cell with the perfect one by its far atoms' core levels, and takes out the potential of a charged defect's images, as Kumagai and Oba's point charges (Phys. Rev. B 89, 195205) in the crystal's calculated static permittivity. Bader charges are from critic2, with the smooth valence density summed in the whole density's basins, so they can differ from all-electron ones. The warm-ups start from neutral atoms' density, which in a charged cell draws a harmless warning from VASP's mixer (BRMIX).", "definitions": "A positive shift is to a higher binding energy. It's that between two peaks of one sample, with one Fermi level, in the limit of few defects. A defect that moves the Fermi level also moves all the peaks together, which isn't counted. A charged defect's own potential is counted, with no screening by free carriers or by a nearby defect of the other sign. The initial-state part is from the Kohn–Sham core level in the ground state, and the screening part is the rest, which is negative where the electrons screen the hole better than at the reference. The final state is the one that an SCF with a closed shell reached, and there are no satellites, widths or intensities. Few atoms lie beside a dilute defect, so a shift doesn't show that its peak could be seen. A small v is a vacancy.", "lab_check": "This method missed its lab check, whose mark was a mean miss of 25%. On 36 shifts of a host's atom with one or two known bonds changed, r²SCAN's mean miss was 0.63 eV, or 56% of the measured shifts' mean size (59% in HSE06 and 52% in PBEsol). Of the 34 that were measured at 0.3 eV or more, it gave 33 the right sign and 1 almost no shift, but it gave the smaller shift of Si–H in silicon the wrong sign. All are lines of O, C, Si, Ge or As, so no metal's line was checked, and none was measured at a lone defect in a bulk crystal. They are of the same bond at a surface, at an interface or in a film, where its strain, screening and charge differ. Our shift was too large in 13 of the 14 where our defect was charged (mostly O–H), and too small in 15 of the 22 where it was neutral. On 6 shifts between two forms of a guest, mostly in heavily doped or implanted samples, r²SCAN's mean miss was 2.55 eV (89%), with every sign right. Most of that miss is from two shifts in SiO₂ between forms of opposite charge, which it made about 2.5 times too large.", "known_error": "In our tests in r²SCAN, a cell about twice as large moved 35 shifts at 16 charged defects by a mean 0.02 eV (1.5% of their mean size) and at most 0.08, and 12 shifts at 6 neutral ones by a mean 0.04 eV (6%) and at most 0.15, at a deep defect in silicon. A cutoff of 600 eV with harder PAW files for the light elements moved 20 shifts by a mean 0.01 eV (0.7%). Like atoms' core levels in the perfect cells differ by up to 0.04 eV, and mostly by under 0.01, so a shift of under 0.1 eV means little. Searching 61 defects again, with three times the random moves, found a lower state at 7 of their 183 stable charges (4%).", "notes": ["In our tests on a few gas molecules, the frozen core of this PAW file for Al put two Al 2p shifts a mean 0.15 eV (12%) off all-electron ΔSCF's in PySCF."], "lines": [{"line": "O 1s", "atom": "O1", "which": "the defect's own O", "neighbours_in_r²SCAN": "3 Al at 1.79 to 1.98 Å, 1 Zr at 2.10 Å and 1 N at 2.30 Å", "Bader_charge_in_r²SCAN_e": -1.69, "against": "the line of O_N(+1) in the same crystal", "shift_eV": {"r²SCAN": -4.32, "HSE06": -4.28, "PBEsol": -4.0}, "agreement_between_methods": "The three methods agree on the sign. They span 0.32 eV, or 8% of their mean size.", "parts_in_r²SCAN_eV": {"initial_state": -4.16, "screening": -0.16}, "alignment_and_images_included_in_r²SCAN_eV": -1.12, "reference_sites_in_r²SCAN": [{"neighbours": "4 Al at 1.95 to 1.98 Å", "Bader_charge_e": -1.74}]}, {"line": "Zr 3d", "atom": "Zr2", "which": "the defect's own Zr", "neighbours_in_r²SCAN": "1 O at 2.10 Å and 4 N at 2.14 to 2.94 Å", "Bader_charge_in_r²SCAN_e": 1.33, "against": "the line of Zr_Al(+1) in the same crystal", "shift_eV": {"r²SCAN": -3.38, "HSE06": -3.53, "PBEsol": -3.1}, "agreement_between_methods": "The three methods agree on the sign. They span 0.43 eV, or 13% of their mean size.", "parts_in_r²SCAN_eV": {"initial_state": -2.68, "screening": -0.7}, "alignment_and_images_included_in_r²SCAN_eV": -1.2, "reference_sites_in_r²SCAN": [{"neighbours": "5 N at 2.04 to 2.91 Å", "Bader_charge_e": 2.26}]}, {"line": "Al 2p", "atom": "Al5", "which": "the Al whose bonds the defect changes most, or one of several such, which is on or near a site of its own, 1.9 Å from the nearest part of the defect", "neighbours_in_r²SCAN": "1 O at 1.86 Å and 3 N at 1.93 to 1.97 Å", "Bader_charge_in_r²SCAN_e": 2.19, "against": "the line of Al in the perfect crystal", "shift_eV": {"r²SCAN": -1.32, "HSE06": -1.29, "PBEsol": -1.26}, "agreement_between_methods": "The three methods agree on the sign. They span 0.06 eV, or 5% of their mean size.", "parts_in_r²SCAN_eV": {"initial_state": -0.85, "screening": -0.47}, "alignment_and_images_included_in_r²SCAN_eV": -0.69, "reference_sites_in_r²SCAN": [{"neighbours": "4 N at 1.89 to 1.90 Å", "Bader_charge_e": 2.4}]}], "structure_in_r²SCAN": {"shape": "One O lies between the sites, with 3 Al at 1.79 to 1.98 Å, 1 Zr at 2.10 Å and 1 N at 2.30 Å. One Zr lies on a 4-fold site of Al, with 1 O at 2.10 Å and 4 N at 2.14 to 2.94 Å. A 4-fold site of N is empty, 1.51 Å from the O and 1.65 Å from the Zr. Those two atoms are 2.10 Å apart.", "largest_force_eV_per_Å": 0.03, "triplet_above_the_closed_shell_at_this_structure_and_k_point_eV": 0.56, "nearest_and_most_shifted_atoms": {"columns": "atom, x, y and z (Å from the defect's middle), Bader charge (e), and initial-state shift (eV; Al 2p, N 1s, O 1s and Zr 3d) from its own site in the perfect crystal, or for one of the defect's own atoms from its reference", "rows": ["O1 -0.653 0.592 -0.640 -1.69 -4.16", "Zr2 1.020 0.096 0.529 +1.33 -2.68", "Al3 -0.340 -2.379 0.670 +1.35 -1.25", "Al4 -0.353 -0.728 -1.808 +2.22 -1.07", "Al5 -1.850 0.280 0.751 +2.19 -0.85", "Al6 -1.820 1.848 -1.639 +2.42 -0.70", "N7 2.908 -0.791 0.072 -2.27 -0.96", "N8 1.194 2.214 0.103 -2.24 -1.23", "N9 1.225 0.223 2.714 -2.30 -0.98", "N10 -2.042 2.179 0.271 -2.36 -1.64", "N11 -1.990 0.132 -2.527 -2.37 -1.57", "Al12 1.164 2.022 -1.778 +2.40 -0.81", "N13 1.255 0.217 -2.396 -2.40 -0.81", "Al14 -0.415 2.970 0.729 +2.39 -0.98", "N15 -0.382 2.897 -2.382 -2.40 -0.91", "Al16 -0.392 -0.691 3.050 +2.38 -0.94", "N17 -0.355 -2.548 2.638 -2.42 -1.09", "N18 -1.995 0.270 2.683 -2.44 -1.10", "Al19 -3.561 2.984 0.759 +2.39 -1.21"]}, "references": {"O_N(+1)": "One O lies on a 4-fold site of N, with 4 Al at 1.95 to 1.98 Å.", "Zr_Al(+1)": "One Zr lies on a 4-fold site of Al, with 5 N at 2.04 to 2.91 Å."}, "primitive_cell_Å": ["3.1071 0.0000 0.0000", "-1.5536 2.6908 0.0000", "0.0000 0.0000 4.9789"], "supercell_matrix": [[-4, 0, 0], [1, -2, 2], [2, 5, 0]], "nearest_image_Å": 12.4}, "run_times": ["r²SCAN relaxation in VASP, with core levels and a triplet's single point, 3 runs (160 atoms): 414 to 496 s each on 16 vCPUs (AMD EPYC, Intel Xeon).", "r²SCAN relaxation of the perfect cell in VASP, with core levels (160 atoms): 205 s on 16 vCPUs (AMD EPYC).", "r²SCAN single point in VASP, and its Bader charges in critic2, 4 runs (160 atoms): 197 to 254 s each on 16 vCPUs (AMD EPYC, Intel Xeon).", "r²SCAN single points without a core hole and with each, in VASP, from a semilocal warm-up, 5 runs (160 atoms): 252 to 697 s each on 16 vCPUs (AMD EPYC, Intel Xeon).", "HSE06 single point without a core hole, in VASP, from a semilocal warm-up, 4 runs (160 atoms): 359 to 627 s each on 16 vCPUs (AMD EPYC, Intel Xeon).", "HSE06 single point with a core hole, in VASP, from a semilocal warm-up, 7 runs (160 atoms): 383 to 771 s each on 16 vCPUs (AMD EPYC, Intel Xeon).", "PBEsol single points without a core hole and with each, in VASP, from a semilocal warm-up, 5 runs (160 atoms): 89 to 608 s each on 16 vCPUs (AMD EPYC, Intel Xeon).", "PBEsol single point without a core hole, in VASP, from a semilocal warm-up (160 atoms): 59 s on 16 vCPUs (Intel Xeon)."]}